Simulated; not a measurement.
{"formula": "YSc2Ni", "space_group": "Immm", "property": "relaxed structure and formation energy", "method": {"name": "r²SCAN", "program": "dft", "known_error": "On alloys and other crystals with few anions or none in our tests, it missed measured formation enthalpies by 0.05 eV per atom and volumes by 1.5% on average. Its competing phases and elements may have used any of our builds. Put on one zero, their energies agreed within 0.13 meV per atom in nine of ten, but about one magnetic run in fifty ended in another state."}, "notes": ["A learned potential took the relaxation's first steps, and DFT finished it. No distortion of lower symmetry was looked for, except any that an order of spins or orbitals brings, so the crystal may be unstable against one.", "The hull is built from a list of measured and predicted phases of these elements, in the same method. Most of those were relaxed by a learned potential and then loosely by DFT, which in a few left the potential's cell as it was.", "In our tests the cohesive energies of 22 transition metals missed by 0.4 eV per atom on average, and a compound carries its elements' errors in proportion.", "The states at the Fermi level are averaged over about 0.1 eV.", "The formation energy is relative to hcp Y (ferromagnetic in r²SCAN, unlike the real metal; the moments lower that metal by about 40 meV per Y atom), hcp Sc (ferromagnetic in r²SCAN, unlike the real metal; the moments lower that metal by about 40 meV per Sc atom) and ferromagnetic fcc Ni."], "values": {"formation_energy_eV_per_atom": -0.17, "energy_above_hull_meV_per_atom": 82, "cohesive_energy_eV_per_atom": 4.38, "band_gap_eV": 0.0, "states_at_fermi_level_per_eV_per_atom": 1.12, "unenhanced_sommerfeld_coefficient_mJ_per_K2_per_mol_of_atoms": 2.65, "density_g_per_cm3": 4.45, "volume_Å3_per_atom": 22.14, "magnetic_order": "none", "dimensions_of_bonding": 3, "is_polar": false, "nearest_neighbours_Å": {"Sc–Ni": 2.65, "Y–Ni": 3.03}, "neighbours": {"Y": "4 Ni at 3.03 Å, 8 Sc (4 at 3.25 and 4 at 3.59 Å) and 2 Y at 3.36 Å", "Sc": "2 Ni at 2.65 Å (79° apart), 6 Sc (4 at 3.24 and 2 at 3.36 Å) and 4 Y (2 at 3.25 and 2 at 3.59 Å)", "Ni": "4 Sc at 2.65 Å and 4 Y at 3.03 Å"}, "shortest_distances_of_other_pairs_Å": {"Ni–Ni": 3.36}, "lowest_mixture_of_other_formulas": [{"formula": "Sc2Ni", "space_group": "Pnma", "share_of_atoms": 0.75, "formation_energy_eV_per_atom": -0.337, "structure_is_by_analogy": true}, {"formula": "Y", "share_of_atoms": 0.25}], "energy_above_that_mixture_meV_per_atom": 82}, "structure": {"cell": {"a": 3.361, "b": 5.045, "c": 10.445}, "sites": [["Y", "2a", 0, 0, 0], ["Sc", "4j", 0.5, 0, 0.3042], ["Ni", "2c", 0.5, 0.5, 0]], "relaxed_in": "r²SCAN", "before_relaxation": {"source": "a calculated one from the Alexandria database", "space_group": "Immm", "cell": {"a": 3.38, "b": 5.035, "c": 10.429}, "sites": [["Y", "2a", 0, 0, 0], ["Sc", "4j", 0.5, 0, 0.3009], ["Ni", "2c", 0.5, 0.5, 0]]}}, "notes_on_the_results": {"notes": ["Another structure of this formula, one from Alexandria in space group Pnma, lies 59 meV per atom below the crystal. That structure has a formation energy of −0.230 eV per atom and 22.5 Å³ per atom, and is listed with 16 atoms in its primitive cell. On its own mesh of k-points, that structure's gap is zero in r²SCAN.", "No lower state came from starting with parallel or opposed spins."]}, "run_times": {"relaxation_and_ground_state": ["The learned potential PET-OMat, first guess at the structure, which DFT may not use (4 atoms): 9 s on 4 vCPUs (Intel Xeon).", "r²SCAN single point, 15 runs: from 8 s (4 atoms, 120 k-points, spin-polarised) to 58 s (8 atoms, 240 k-points, spin-polarised, light settings) on 4 vCPUs (Intel Xeon), summing to 7.0 min.", "r²SCAN single point, 2 runs (8 atoms, spin-polarised, light settings): 17 s (240 k-points) and 24 s (256 k-points) on 16 vCPUs (Intel Xeon).", "r²SCAN relaxation (4 atoms, 432 k-points, 6 steps): 26 s on 4 vCPUs (Intel Xeon).", "r²SCAN relaxation (4 atoms, 2,560 k-points, 4 steps): 19 s on 16 vCPUs (Intel Xeon).", "r²SCAN single point with band energies (4 atoms, 480 k-points, bands at 408 k-points): 13 s on 4 vCPUs (Intel Xeon).", "Together these used 47 vCPU-minutes."]}}